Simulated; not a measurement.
{"material": "amorphous Hf₅₈Ta₃₁Nb₁₁ oxide", "family": "amorphous high-κ oxides", "design": {"base": "Hf", "second": "Ta", "second_percent": 31, "third": "Nb", "third_percent": 11, "fourth": null, "fourth_percent": 0, "nitrogen": 0}, "nominal_atomic_percent": {"Hf": 18.07, "Nb": 3.43, "O": 68.85, "Ta": 9.66}, "method": "One cell of this glass, which learned potentials quenched from the melt and DFT then relaxed. One cell's values scatter about the glass's. Springs kept the hot anions from pairing. So fast a quench leaves more disorder than a real glass has, and the composition may really crystallise or unmix. VASP then calculated the cells in r²SCAN+rVV10 at one k-point, without spin. A cell counts as relaxed if no force is over 0.15 eV/Å. A learned potential proposes how the ions follow a strain or a field, and directions in which it slides are pinned. That can leave one cell's modulus a fifth too high. The moduli are Voigt's averages, an upper bound. Neighbours are counted within 1.32 times the cation's usual distance to its three nearest anions, and their means are over the cations. The mean bond length averages each kind of bond's median. The formation energy is from the elements' crystals and molecules, whose runs had their own cutoff and k-meshes, with no correction. The electrons' responses are plain r²SCAN's. The spectrum is of independent electrons on a finer mesh, with the empty bands raised by HSE06's shift. Tauc's line is fitted where α is 30,000 to 200,000 per cm, and no gap is given where it ends well below the cells' lowest transitions. The index is at 633 nm, from ε∞ in a finite field, with that spectrum's dispersion.", "check_against_measurements": {"summary": "Against measurements on dense films and bulk glasses of oxides and oxynitrides, this method's mean error, and its root-mean-square error in a change, were: density 1% low and 5% (45 cases); Young's modulus 18% low and 21% (29 cases); index 1% high and 3% (34 cases); dielectric constant κ 3% low and 37% (76 cases); Tauc gap 13% low and 23% (31 cases, and 1 with no value). Over amorphous materials of all sorts, they were 1% high and 2% for 50 bond lengths, and 1% high and 13% for 53 coordination numbers. No formation energy or thermal conductivity was compared.", "properties": {"density": {"bar": "met", "least_change_taken_as_resolved": "12%"}, "Young's modulus": {"bar": "missed, with an error in a change of 21% (23% among films), against a bar of 11% and 64% for predicting no change", "least_change_taken_as_resolved": "26%"}, "refractive index": {"bar": "missed, with an error in a change of 4.1% among films, against a bar of 3.5% and 19% for predicting no change", "least_change_taken_as_resolved": "7%"}, "dielectric constant κ": {"bar": "missed, with an error in a change of 37% (45% among films), against a bar of 15% and 90% for predicting no change", "least_change_taken_as_resolved": "57%"}, "Tauc gap": {"bar": "missed, with an error in a change of 23%, against a bar of 9% and 39% for predicting no change", "least_change_taken_as_resolved": "26%"}, "mean bond length": {"bar": "missed, with an error in a change of 2.7% among films, against a bar of 2% and 22% for predicting no change", "least_change_taken_as_resolved": "4%"}, "mean coordination number": {"bar": "missed, with an error in a change of 13% (15% among films), against a bar of 10% and 69% for predicting no change", "least_change_taken_as_resolved": "17%"}}}, "atoms_in_the_cell": {"Hf": 18, "Nb": 3, "O": 66, "Ta": 9}, "density_g_per_cm3": 8.062, "youngs_modulus_gpa": 108.099, "mean_coordination": 6.0, "mean_bond_length_angstrom": 2.044, "formation_energy_ev_per_atom": -3.39, "static_dielectric_constant": 16.745, "refractive_index": 2.075, "tauc_gap_ev": 4.841, "bulk_modulus_gpa": 88.024, "shear_modulus_gpa": 41.727, "electronic_dielectric_constant": 4.156, "hse06_gap_between_levels_at_gamma_ev": 4.331, "failures": [], "structure_from_the_learned_potential": {"cubic_cell_side_angstrom": 10.864, "positions_angstrom": {"Hf": [[8.539, 4.257, 5.494], [3.17, 3.776, 7.129], [1.376, 7.14, 7.152], [4.427, 9.53, 0.882], [3.045, 1.493, 4.838], [9.486, 9.459, 7.816], [4.042, 3.027, 2.309], [8.555, 6.44, 8.411], [1.207, 8.983, 10.719], [3.208, 5.688, 4.516], [8.188, 9.374, 0.232], [0.568, 10.355, 5.306], [0.044, 6.19, 3.783], [6.063, 0.052, 3.475], [5.583, 5.937, 7.505], [0.283, 2.321, 3.374], [6.412, 1.613, 0.049], [8.405, 0.947, 5.405]], "Nb": [[7.436, 4.4, 1.856], [6.516, 9.225, 6.45], [2.812, 5.959, 1.175]], "O": [[6.144, 0.577, 5.709], [9.489, 5.875, 5.028], [7.843, 0.252, 10.449], [0.825, 8.673, 4.006], [1.55, 6.94, 0.253], [3.944, 1.783, 6.684], [3.554, 3.408, 9.109], [10.049, 2.229, 9.24], [5.929, 1.597, 8.967], [4.751, 1.64, 3.668], [2.312, 9.273, 1.567], [6.596, 9.299, 4.619], [7.697, 1.055, 3.582], [10.589, 2.278, 1.382], [5.796, 0.159, 1.316], [8.073, 9.616, 2.247], [10.282, 0.454, 6.919], [9.497, 2.526, 4.656], [2.994, 3.625, 5.096], [7.533, 2.559, 6.473], [10.49, 6.32, 7.865], [4.175, 7.491, 1.116], [5.04, 9.881, 7.623], [1.411, 6.247, 5.315], [0.802, 3.9, 10.21], [9.293, 4.695, 1.428], [7.527, 5.404, 6.949], [4.62, 7.132, 8.949], [7.456, 4.419, 3.68], [4.097, 4.972, 2.849], [0.094, 0.143, 3.201], [3.859, 5.641, 6.455], [2.638, 10.303, 4.704], [9.418, 4.823, 9.495], [6.718, 5.944, 1.179], [10.827, 10.213, 9.285], [4.371, 9.72, 2.889], [3.269, 9.792, 10.104], [6.797, 5.984, 9.346], [7.95, 2.945, 0.213], [9.975, 3.858, 6.872], [1.662, 1.201, 10.056], [5.763, 7.527, 6.426], [1.351, 2.728, 7.775], [0.451, 4.32, 3.356], [4.017, 2.007, 0.512], [7.903, 10.548, 7.177], [2.446, 4.024, 1.173], [4.291, 5.298, 0.047], [6.012, 3.08, 1.617], [2.085, 6.672, 2.847], [8.906, 8.242, 9.525], [0.121, 8.751, 6.675], [2.939, 8.325, 6.686], [8.103, 8.081, 7.157], [6.2, 8.598, 0.073], [5.325, 3.807, 7.253], [10.293, 9.373, 0.898], [9.399, 9.996, 4.798], [1.757, 8.247, 8.887], [2.059, 10.83, 7.54], [1.805, 5.208, 7.883], [2.332, 2.089, 2.984], [1.081, 1.488, 5.178], [9.803, 7.521, 2.753], [3.868, 7.585, 4.32]], "Ta": [[2.528, 2.813, 10.454], [2.739, 8.77, 3.476], [0.485, 1.085, 8.47], [9.841, 3.381, 0.118], [5.836, 1.947, 7.152], [3.224, 9.479, 8.096], [9.84, 9.387, 2.886], [5.496, 6.723, 10.592], [0.09, 4.358, 8.306]]}}, "structure_relaxed_by_dft": {"cubic_cell_side_angstrom": 10.835, "positions_angstrom": {"Hf": [[8.505, 4.25, 5.471], [3.166, 3.758, 7.115], [1.37, 7.113, 7.141], [4.4, 9.521, 0.884], [3.063, 1.461, 4.822], [9.448, 9.444, 7.786], [4.035, 3.008, 2.306], [8.53, 6.429, 8.393], [1.202, 8.966, 10.689], [3.191, 5.662, 4.506], [8.161, 9.36, 0.241], [0.572, 10.328, 5.295], [0.045, 6.194, 3.763], [6.08, 0.022, 3.439], [5.567, 5.922, 7.478], [0.308, 2.323, 3.382], [6.403, 1.622, 0.055], [8.386, 0.958, 5.378]], "Nb": [[7.415, 4.406, 1.851], [6.51, 9.207, 6.406], [2.804, 5.928, 1.175]], "O": [[6.121, 0.545, 5.662], [9.462, 5.864, 5.007], [7.85, 0.273, 10.43], [0.8, 8.633, 3.992], [1.527, 6.926, 0.281], [3.925, 1.757, 6.679], [3.565, 3.391, 9.088], [10.036, 2.256, 9.207], [5.907, 1.598, 8.961], [4.754, 1.611, 3.642], [2.302, 9.27, 1.569], [6.609, 9.241, 4.578], [7.689, 1.074, 3.547], [10.58, 2.272, 1.396], [5.786, 0.16, 1.305], [8.02, 9.606, 2.253], [10.248, 0.457, 6.894], [9.48, 2.534, 4.634], [3.017, 3.601, 5.072], [7.492, 2.554, 6.426], [10.454, 6.288, 7.837], [4.151, 7.475, 1.113], [5.036, 9.881, 7.6], [1.404, 6.226, 5.304], [0.813, 3.901, 10.19], [9.281, 4.708, 1.448], [7.504, 5.397, 6.924], [4.605, 7.166, 8.909], [7.397, 4.414, 3.677], [4.07, 4.97, 2.811], [0.105, 0.143, 3.224], [3.84, 5.627, 6.442], [2.629, 10.259, 4.706], [9.389, 4.829, 9.492], [6.69, 5.944, 1.162], [10.782, 10.174, 9.257], [4.372, 9.675, 2.888], [3.244, 9.762, 10.078], [6.765, 5.964, 9.308], [7.948, 2.949, 0.241], [9.942, 3.833, 6.847], [1.641, 1.165, 10.054], [5.732, 7.523, 6.41], [1.365, 2.711, 7.772], [0.505, 4.324, 3.347], [4.004, 1.971, 0.518], [7.865, 10.551, 7.167], [2.445, 3.99, 1.168], [4.245, 5.308, 10.835], [5.989, 3.087, 1.596], [2.079, 6.675, 2.852], [8.868, 8.222, 9.499], [0.123, 8.728, 6.661], [2.928, 8.298, 6.653], [8.091, 8.066, 7.115], [6.174, 8.596, 0.08], [5.314, 3.78, 7.225], [10.26, 9.37, 0.909], [9.358, 9.97, 4.799], [1.747, 8.206, 8.871], [2.046, 10.788, 7.535], [1.801, 5.182, 7.866], [2.335, 2.06, 2.977], [1.098, 1.489, 5.187], [9.747, 7.498, 2.726], [3.873, 7.551, 4.319]], "Ta": [[2.52, 2.784, 10.422], [2.734, 8.727, 3.468], [0.495, 1.069, 8.442], [9.828, 3.387, 0.135], [5.815, 1.91, 7.134], [3.234, 9.43, 8.077], [9.804, 9.363, 2.889], [5.48, 6.729, 10.559], [0.079, 4.332, 8.287]]}}, "run_times": ["melt and quench on the learned potential PET-MAD-S 1.6 (with VASP's single points, to correct its pressure), 6 runs (96 to 103 atoms): 7,027 to 13,210 s each on 4 vCPUs (AMD EPYC).", "r²SCAN+rVV10 relaxation in VASP, 6 runs (96 to 103 atoms): 538 to 1,290 s each on 16 vCPUs (AMD EPYC, Intel Xeon).", "r²SCAN response to a field in VASP, 4 runs (96 to 103 atoms): 1,152 to 2,852 s each on 16 vCPUs (AMD EPYC, Intel Xeon).", "r²SCAN+rVV10 force constants in VASP, 4 runs (96 to 103 atoms): 725 to 1,122 s each on 16 vCPUs (AMD EPYC).", "r²SCAN+rVV10 elastic constants in VASP, 6 runs (96 to 103 atoms): 979 to 1,627 s each on 16 vCPUs (AMD EPYC, Intel Xeon).", "HSE06 levels in VASP, 4 runs (96 to 103 atoms): 155 to 400 s each on 16 vCPUs (AMD EPYC, Intel Xeon).", "r²SCAN optical spectrum in VASP, 4 runs (96 to 103 atoms): 604 to 1,166 s each on 16 vCPUs (AMD EPYC, Intel Xeon)."]}